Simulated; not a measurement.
{"subject": "A step of wet etching: the Si–H bond of SiH₂(SiH₃)–H, attacked in water by OH⁻, with 3 further water molecules", "context": "The cluster is a free molecule that stands for one site of silicon, with no lattice to hold it. The etchant is met in TMAH, KOH and ammonia baths. Clusters and etchants are crossed systematically, so this needn't be a workable etch, and one step's rate isn't a film's etch rate.", "cluster_smiles": "[SiH3][SiH2:1][H:2]", "etchant_smiles": "[OH-:3]", "numbered_atoms": "1 is the centre, 2 leaves it, and 3 or an atom like it attacks. Protons on N, O, S and halogens are free to move, so the names are of the starting forms.", "total_charge": -1, "method": {"search": "A learned potential (OrbMol-v2), with a correction for the solvent that we fitted to DFT, searched at random for the complexes, intermediates and saddles, with protons passing directly or by way of the other molecules. It kept only paths on which the named etchant breaks the named bond, though a water may bind the centre too, and which leave the cluster's other bonds whole. So an attack by another of the molecules, on another bond or on a capping group may be faster. Most of that search ran on a quicker network that we taught to copy the potential, which then refined the lowest. All structures are closed shells, so no path by way of radicals, or of the solid's own electrons and holes, was searched.", "structures_and_vibrations": "B3LYP-D4 in PySCF, in a C-PCM continuum of water with SMD's radii (but at least 2 Å for metals), then converged the lowest candidates, followed each saddle downhill to both its ends by relaxations in short steps, and gave the vibrations, by differences of its forces. Its basis is def2-SVP on H to F, and def2-TZVP on heavier atoms without the main groups' f functions, with diffuse functions on N, chalcogens and halogens. Every structure, vibration and energy here is from DFT or beyond. ", "energies": "Final energies are single points by PySCF, in the def2-TZVPD basis with density fitting, in SMD's continuum of water at 25 °C, with SMD18's radii for Br and I and at least 2 Å for each metal. Elements past Kr have def2's scalar-relativistic core potentials, and there is no other relativity, no spin–orbit coupling and no counterpoise correction. The second continuum is C-PCM, with 1.2 times the van der Waals radii (1.32 Å for H, and at least 2.4 Å for metals) and no surface tensions. The values in a vacuum are on the same structures. There most ions with two or more negative charges don't bind their last electrons, which only the basis holds in. CCSD(T) is a composite estimate of its basis limit in a vacuum, with ωB97M-V's solvation energy added: Hartree–Fock in quadruple zeta, MP2's correlation extrapolated from triple and quadruple zeta (both by PySCF), and Psi4's DLPNO-CCSD(T) less its local MP2 in triple zeta, with its normal cut-offs, but for a tight one on pairs and looser ones on triples. The bases are jun-cc-pV(n+d)Z for H, B to F and Al to Cl, cc-pwCVnZ for the d block, and aug-cc-pwCVnZ less its highest diffuse shell for the heavier p block, with core potentials from Cu on. The d block's outer cores and the heavier p block's d shells are correlated, and other cores are frozen. On 14 small reactions of ours, the local approximation was 0.014 eV (0.6% of their mean size) from canonical CCSD(T) on average, and at most 0.04 eV (3%), and bound every complex a little too weakly.", "charges_and_bond_orders": "Charges, Wiberg's bond orders (both in intrinsic atomic orbitals) and frontier levels are ωB97M-V's in SMD. Atoms are numbered by their lines in that point's own structure, and angles are in degrees.", "free_energies": "A free energy adds to each method's energy the zero-point and thermal terms of a rigid rotor and harmonic oscillator, with Grimme's free-rotor entropy for soft modes, at 1 mol/L. Each state is the lowest arrangement that was found for it, with no symmetry number or entropy of conformers, so values are for one bond. Changes of conformer and of hydrogen bonds, the moves of protons away from an intermediate's centre or within the reactants' and products' complexes, and a metal's uptake of water are all taken to be fast.", "barriers_and_rates": "The barrier is the largest rise in free energy along the path, from the separate reactants, their complex, or any intermediate that is reached before that rise's top. B3LYP-D4, with estimated thermal terms, judges which minima off the path are so reached. But where such a minimum seemed deep enough to raise the barrier, and its way in lay within about 30 kJ/mol of that top, ωB97M-V at 25 °C settles it for all methods. Every method's barrier is along the path that is lowest by ωB97M-V, which needn't be its own lowest. Rates are Eyring's, with no tunnelling or recrossing. The continuum is that of pure water at 25 °C at every temperature, which is a rough stand-in for a hot or concentrated bath, and its own entropy is counted in the energy. Bringing molecules together costs a gas's entropy here, so a barrier from the separate reactants probably grows too fast with temperature, by roughly 15 kJ/mol in 100 K, and these rates give no reliable activation energy."}, "known_errors": "These calculations missed their check against measurements, in every method. On 31 measured rates of molecules in water, ωB97M-V's barriers are 13 kJ/mol (17%) off on average, which is over a hundredfold in rate. It orders 49 of 53 clearly different pairs of molecules' rates rightly, but its differences are about as far off as the measured ones are large. Against 19 etch rates of Si, Ge and their compounds, each taken as one site's barrier, it's 27 kJ/mol (30%) off, and orders only 16 of 21 clear pairs rightly, so it doesn't predict selectivities. Its 22 activation energies are 30 kJ/mol (51%) too low on average. No molecule tested an oxidation, fluoride's attack on Si, or any bond of Si or Ge but Si–O, and nothing tested HfO₂, ZrO₂, a low-k film or any III–V compound but AlN. For Si–Si and Si–H bonds, ωB97M-V's barriers are 4 kJ/mol (5%) off on average against five etch rates of silicon, in baths with no oxidant. Water's own path also runs in such a bath, so a barrier above water's doesn't mean that this etchant slows the step. In our own tests, three new searches in place of the one, with an earlier and less thorough way of following them up, moved 102 barriers by 4 kJ/mol (6%) on average, 13 of them by over 10, and by at most 26. Converging and vibrating the structures again in a triple-zeta basis on every atom moved 21 smaller cases' barriers by 1.2 kJ/mol (1.4%) on average, and by at most 4. The forces leave out the grid's response. Adding it, on a finer grid, moved 34 structures' free energies by 0.3 kJ/mol on average (0.4% of a typical barrier), and by at most 3.", "separate_reactants": {"about": "The zero of every level is the cluster alone at 1 mol/L, and the etchant together with its waters at 1 mol/L, each in the continuum.", "cluster": {"centre": "Si2", "centre's_charge": 0.39, "centre's_neighbours": [{"atoms": "Si2–H6", "group": "H, which leaves", "length_ang": 1.487, "bond_order": 0.96, "charge": -0.13}, {"atoms": "Si2–Si1", "group": "SiH₃", "length_ang": 2.348, "bond_order": 1.01, "charge": 0.39, "angle_from_the_leaving_atom": 110}, {"atoms": "Si2–H7", "group": "H", "length_ang": 1.487, "bond_order": 0.96, "charge": -0.13, "angle_from_the_leaving_atom": 109}, {"atoms": "Si2–H8", "group": "H", "length_ang": 1.487, "bond_order": 0.96, "charge": -0.13, "angle_from_the_leaving_atom": 109}], "highest_filled_eV": -10.248, "lowest_empty_eV": 1.155}, "etchant_with_its_waters": {"molecules": "OH⁻ + 3 H₂O", "highest_filled_eV": -9.85}}, "mechanism": "associative: the centre takes a new group, and the bond breaks afterwards", "lowest_path_found": [{"point": "the reactants' complex", "molecules": "Si₂H₆ + OH⁻ + 3 H₂O", "free_energy_at_25_C_kJ_per_mol": {"ωB97M-V": 28.8, "PBE0-D3(BJ)": 28.7, "r²SCAN-D4": 28.2, "LC-ωPBE-D3(BJ)": 29.4, "CCSD(T)": 30.0, "ωB97M-V in C-PCM": 35.3}, "energy_without_thermal_terms_by_ωB97M-V_kJ_per_mol": -16.4, "centre": "Si2", "centre's_charge": 0.39, "centre's_neighbours": [{"atoms": "Si2–H3", "group": "H, which leaves", "length_ang": 1.486, "bond_order": 0.96, "charge": -0.13}, {"atoms": "Si2–Si1", "group": "SiH₃", "length_ang": 2.347, "bond_order": 1.01, "charge": 0.39, "angle_from_the_leaving_atom": 111}, {"atoms": "Si2–H11", "group": "H", "length_ang": 1.488, "bond_order": 0.96, "charge": -0.13, "angle_from_the_leaving_atom": 108}, {"atoms": "Si2–H12", "group": "H", "length_ang": 1.486, "bond_order": 0.96, "charge": -0.13, "angle_from_the_leaving_atom": 109}], "imaginary_modes_counted_as_real_per_cm": ["5i"]}, {"point": "saddle 1", "what": "Between the two ends of its descents, Si2–O6 forms.", "unstable_mode_per_cm": "105i", "that_mode_mostly_changes": ["Si2–O6"], "free_energy_at_25_C_kJ_per_mol": {"ωB97M-V": 49.5, "PBE0-D3(BJ)": 52.5, "r²SCAN-D4": 48.7, "LC-ωPBE-D3(BJ)": 55.9, "CCSD(T)": 55.3, "ωB97M-V in C-PCM": 43.0}, "energy_without_thermal_terms_by_ωB97M-V_kJ_per_mol": -16.1, "centre": "Si2", "centre's_charge": 0.44, "centre's_neighbours": [{"atoms": "Si2–H3", "group": "H, which leaves", "length_ang": 1.484, "bond_order": 0.94, "charge": -0.15}, {"atoms": "Si2–Si1", "group": "SiH₃", "length_ang": 2.337, "bond_order": 1.0, "charge": 0.37, "angle_from_the_leaving_atom": 117}, {"atoms": "Si2–O6", "group": "OH", "length_ang": 2.349, "bond_order": 0.16, "charge": -0.91, "hydrogen_bonds_accepted": 2, "angle_from_the_leaving_atom": 78}, {"atoms": "Si2–H11", "group": "H", "length_ang": 1.485, "bond_order": 0.94, "charge": -0.15, "angle_from_the_leaving_atom": 116}, {"atoms": "Si2–H12", "group": "H", "length_ang": 1.527, "bond_order": 0.85, "charge": -0.23, "angle_from_the_leaving_atom": 100}]}, {"point": "intermediate 1", "what": "an adduct", "molecules": "Si₂H₇O⁻ + 3 H₂O", "free_energy_at_25_C_kJ_per_mol": {"ωB97M-V": 37.5, "PBE0-D3(BJ)": 40.2, "r²SCAN-D4": 37.9, "LC-ωPBE-D3(BJ)": 45.2, "CCSD(T)": 42.1, "ωB97M-V in C-PCM": 29.5}, "energy_without_thermal_terms_by_ωB97M-V_kJ_per_mol": -28.8, "centre": "Si2", "centre's_charge": 0.54, "centre's_neighbours": [{"atoms": "Si2–H3", "group": "H, which leaves", "length_ang": 1.498, "bond_order": 0.9, "charge": -0.19}, {"atoms": "Si2–Si1", "group": "SiH₃", "length_ang": 2.355, "bond_order": 0.97, "charge": 0.31, "angle_from_the_leaving_atom": 120}, {"atoms": "Si2–O6", "group": "OH", "length_ang": 1.915, "bond_order": 0.35, "charge": -0.89, "hydrogen_bonds_accepted": 2, "angle_from_the_leaving_atom": 85}, {"atoms": "Si2–H11", "group": "H", "length_ang": 1.5, "bond_order": 0.9, "charge": -0.19, "angle_from_the_leaving_atom": 121}, {"atoms": "Si2–H12", "group": "H", "length_ang": 1.584, "bond_order": 0.76, "charge": -0.3, "angle_from_the_leaving_atom": 92}]}, {"point": "saddle 2", "what": "Between the two ends of its descents, Si2–H3 breaks.", "unstable_mode_per_cm": "121i", "that_mode_mostly_changes": ["Si2–H3"], "free_energy_at_25_C_kJ_per_mol": {"ωB97M-V": 64.9, "PBE0-D3(BJ)": 63.3, "r²SCAN-D4": 61.2, "LC-ωPBE-D3(BJ)": 72.2, "CCSD(T)": 73.8, "ωB97M-V in C-PCM": 62.9}, "energy_without_thermal_terms_by_ωB97M-V_kJ_per_mol": 7.6, "centre": "Si2", "centre's_charge": 0.8, "centre's_neighbours": [{"atoms": "Si2–H3", "group": "H, which leaves", "length_ang": 2.345, "bond_order": 0.16, "charge": -0.46}, {"atoms": "Si2–Si1", "group": "SiH₃", "length_ang": 2.337, "bond_order": 0.97, "charge": 0.33, "angle_from_the_leaving_atom": 72}, {"atoms": "Si2–O4", "group": "OH", "length_ang": 1.681, "bond_order": 0.71, "charge": -0.93, "hydrogen_bonds_accepted": 0, "angle_from_the_leaving_atom": 74}, {"atoms": "Si2–H11", "group": "H", "length_ang": 1.501, "bond_order": 0.85, "charge": -0.2, "angle_from_the_leaving_atom": 172}, {"atoms": "Si2–H12", "group": "H", "length_ang": 1.487, "bond_order": 0.89, "charge": -0.19, "angle_from_the_leaving_atom": 82}]}, {"point": "intermediate 2", "what": "an intermediate with the bond broken and a new group on the centre", "molecules": "Si₂H₆O + H⁻ + 3 H₂O", "free_energy_at_25_C_kJ_per_mol": {"ωB97M-V": 52.3, "PBE0-D3(BJ)": 49.7, "r²SCAN-D4": 43.3, "LC-ωPBE-D3(BJ)": 58.4, "CCSD(T)": 59.3, "ωB97M-V in C-PCM": 51.1}, "energy_without_thermal_terms_by_ωB97M-V_kJ_per_mol": 1.7, "centre": "Si2", "centre's_charge": 0.85, "centre's_neighbours": [{"atoms": "Si2–H3", "group": "H, which leaves", "length_ang": 3.407, "bond_order": 0, "charge": -0.51}, {"atoms": "Si2–Si1", "group": "SiH₃", "length_ang": 2.356, "bond_order": 0.96, "charge": 0.32, "angle_from_the_leaving_atom": 94}, {"atoms": "Si2–O5", "group": "OH", "length_ang": 1.654, "bond_order": 0.78, "charge": -0.94, "hydrogen_bonds_accepted": 1, "angle_from_the_leaving_atom": 38}, {"atoms": "Si2–H11", "group": "H", "length_ang": 1.487, "bond_order": 0.93, "charge": -0.16, "angle_from_the_leaving_atom": 145}, {"atoms": "Si2–H12", "group": "H", "length_ang": 1.491, "bond_order": 0.9, "charge": -0.18, "angle_from_the_leaving_atom": 88}]}, {"point": "saddle 3", "what": "Between the two ends of its descents, H14 moves from O5 to H3.", "unstable_mode_per_cm": "883i", "that_mode_mostly_changes": ["H3–H14", "O5–H14"], "free_energy_at_25_C_kJ_per_mol": {"ωB97M-V": 51.9, "PBE0-D3(BJ)": 48.1, "r²SCAN-D4": 39.4, "LC-ωPBE-D3(BJ)": 57.9, "CCSD(T)": 58.3, "ωB97M-V in C-PCM": 51.7}, "energy_without_thermal_terms_by_ωB97M-V_kJ_per_mol": 4.7, "note": "By ωB97M-V, with the thermal terms, it lies under a neighbouring minimum, and so is no barrier from that side.", "centre": "Si2", "centre's_charge": 0.85, "centre's_neighbours": [{"atoms": "Si2–H3", "group": "H, which leaves", "length_ang": 3.343, "bond_order": 0, "charge": -0.45}, {"atoms": "Si2–Si1", "group": "SiH₃", "length_ang": 2.357, "bond_order": 0.95, "charge": 0.31, "angle_from_the_leaving_atom": 96}, {"atoms": "Si2–O5", "group": "OH", "length_ang": 1.643, "bond_order": 0.81, "charge": -0.97, "hydrogen_bonds_accepted": 1, "angle_from_the_leaving_atom": 37}, {"atoms": "Si2–H11", "group": "H", "length_ang": 1.49, "bond_order": 0.92, "charge": -0.17, "angle_from_the_leaving_atom": 146}, {"atoms": "Si2–H12", "group": "H", "length_ang": 1.494, "bond_order": 0.9, "charge": -0.19, "angle_from_the_leaving_atom": 87}], "other_changing_bonds": [{"atoms": "H3–H14", "length_ang": 1.124, "bond_order": 0.38}, {"atoms": "O5–H14", "length_ang": 1.14, "bond_order": 0.49}]}, {"point": "the products' complex", "molecules": "Si₂H₅O⁻ + H₂ + 3 H₂O", "free_energy_at_25_C_kJ_per_mol": {"ωB97M-V": -59.8, "PBE0-D3(BJ)": -51.6, "r²SCAN-D4": -63.1, "LC-ωPBE-D3(BJ)": -54.3, "CCSD(T)": -62.6, "ωB97M-V in C-PCM": -61.9}, "energy_without_thermal_terms_by_ωB97M-V_kJ_per_mol": -91.4, "centre": "Si2", "centre's_charge": 0.87, "centre's_neighbours": [{"atoms": "Si2–H3", "group": "H₂, which leaves", "length_ang": 4.039, "bond_order": 0, "charge": 0.01}, {"atoms": "Si2–Si1", "group": "SiH₃", "length_ang": 2.361, "bond_order": 0.94, "charge": 0.3}, {"atoms": "Si2–O4", "group": "O", "length_ang": 1.615, "bond_order": 0.9, "charge": -1.04, "hydrogen_bonds_accepted": 3}, {"atoms": "Si2–H11", "group": "H", "length_ang": 1.5, "bond_order": 0.88, "charge": -0.2}, {"atoms": "Si2–H12", "group": "H", "length_ang": 1.5, "bond_order": 0.88, "charge": -0.2}]}], "barrier": {"at_25_C_kJ_per_mol": {"ωB97M-V": 64.9, "PBE0-D3(BJ)": 63.3, "r²SCAN-D4": 61.2, "LC-ωPBE-D3(BJ)": 72.2, "CCSD(T)": 73.8, "ωB97M-V in C-PCM": 62.9}, "range_over_the_methods_kJ_per_mol": 12.6, "that_range_as_percent_of_ωB97M-V's_barrier": 19, "by_ωB97M-V_it_runs": "from the separate reactants to saddle 2", "its_parts_by_ωB97M-V_kJ_per_mol": {"energy_in_a_vacuum": -46.1, "the_continuum": 53.7, "zero_point_energy": 6.8, "thermal_enthalpy": -3.2, "minus_T_times_entropy": 53.6}, "the_same_rise_by_the_structures'_B3LYP-D4_kJ_per_mol": 89.1}, "rates": [{"celsius": 25, "barrier_by_ωB97M-V_kJ_per_mol": 64.9, "log10_of_the_rate_per_second_with_1_mol_per_L_of_etchant": {"ωB97M-V": 1.4, "PBE0-D3(BJ)": 1.7, "r²SCAN-D4": 2.1, "LC-ωPBE-D3(BJ)": 0.1, "CCSD(T)": -0.1, "ωB97M-V in C-PCM": 1.8}, "log10_of_the_dilute_rate_constant_from_the_separate_reactants_by_ωB97M-V_L_per_mol_s": 1.4}, {"celsius": 80, "barrier_by_ωB97M-V_kJ_per_mol": 74.6, "log10_of_the_rate_per_second_with_1_mol_per_L_of_etchant": {"ωB97M-V": 1.8, "PBE0-D3(BJ)": 2.1, "r²SCAN-D4": 2.4, "LC-ωPBE-D3(BJ)": 0.7, "CCSD(T)": 0.5, "ωB97M-V in C-PCM": 2.1}}], "another_path": {"mechanism": "associative: the centre takes a new group, and the bond breaks afterwards", "points": ["the reactants' complex", "saddle 1", "intermediate 1", {"point": "saddle 4", "what": "Between the two ends of its descents, Si2–H3 breaks and H15 moves from O5 to H3.", "unstable_mode_per_cm": "841i", "that_mode_mostly_changes": ["O5–H15", "H3–H15"], "free_energy_at_25_C_kJ_per_mol": {"ωB97M-V": 78.4, "PBE0-D3(BJ)": 76.6, "r²SCAN-D4": 66.7, "LC-ωPBE-D3(BJ)": 83.4, "CCSD(T)": 89.3, "ωB97M-V in C-PCM": 76.2}, "energy_without_thermal_terms_by_ωB97M-V_kJ_per_mol": 24.2, "centre": "Si2", "centre's_charge": 0.77, "centre's_neighbours": [{"atoms": "Si2–H3", "group": "H₂, which leaves", "length_ang": 2.167, "bond_order": 0.18, "charge": -0.3}, {"atoms": "Si2–Si1", "group": "SiH₃", "length_ang": 2.341, "bond_order": 0.97, "charge": 0.33, "angle_from_the_leaving_atom": 73}, {"atoms": "Si2–O7", "group": "OH", "length_ang": 1.717, "bond_order": 0.62, "charge": -0.92, "hydrogen_bonds_accepted": 1, "angle_from_the_leaving_atom": 174}, {"atoms": "Si2–H11", "group": "H", "length_ang": 1.475, "bond_order": 0.92, "charge": -0.16, "angle_from_the_leaving_atom": 78}, {"atoms": "Si2–H12", "group": "H", "length_ang": 1.487, "bond_order": 0.91, "charge": -0.17, "angle_from_the_leaving_atom": 79}], "other_changing_bonds": [{"atoms": "H3–H15", "length_ang": 0.964, "bond_order": 0.53}, {"atoms": "O5–H15", "length_ang": 1.317, "bond_order": 0.35}]}, "the products' complex"], "barrier_at_25_C_kJ_per_mol": {"ωB97M-V": 78.4, "PBE0-D3(BJ)": 76.6, "r²SCAN-D4": 66.7, "LC-ωPBE-D3(BJ)": 83.4, "CCSD(T)": 89.3, "ωB97M-V in C-PCM": 76.2}}, "net_reaction": {"about": "That bond's reaction with the neutral reagent, between separate molecules in the continuum with no explicit water, each at 1 mol/L but for water, which is pure. Against eight measured equilibria, ωB97M-V's net reactions are 28 kJ/mol (109%) too favourable for the four in which HF replaces a borate's OH, and 6 (47%) off on average for the rest.", "smiles": "O + [SiH3][SiH3] >> O[SiH2][SiH3] + [H][H]", "free_energy_at_25_C_kJ_per_mol": {"ωB97M-V": -48.6, "PBE0-D3(BJ)": -41.0, "r²SCAN-D4": -51.8, "LC-ωPBE-D3(BJ)": -44.6, "CCSD(T)": -47.4, "ωB97M-V in C-PCM": -56.1}, "energy_without_thermal_terms_by_ωB97M-V_kJ_per_mol": -36.1}, "starts_in_the_search": 8181, "series": ["Si–H, with H or SiH₃ on the centre, in which what changes is the number of SiH₃ groups on the centre", "Si(SiH₃)–H, with H or OH on the centre, in which what changes is the number of OH groups on the centre", "Si(SiH₃)–H, with H or F on the centre, in which what changes is the number of F groups on the centre", "SiH₂(SiH₃)–H with each etchant"], "structures_ang": {"the separate cluster": ["Si 0.959 0.636 -0.232", "Si -0.959 -0.636 0.233", "H 0.786 1.385 -1.506", "H 1.211 1.614 0.860", "H 2.148 -0.247 -0.360", "H -1.225 -1.594 -0.873", "H -0.777 -1.407 1.492", "H -2.143 0.249 0.387"], "the reactants' complex": ["Si 0.967 1.730 0.737", "Si 0.878 0.124 2.446", "H 2.102 -0.718 2.434", "O -1.151 -1.207 -1.409", "O -2.582 0.122 0.308", "O -0.429 0.558 -3.195", "O 1.145 -2.132 -0.579", "H 2.154 2.604 0.941", "H 1.085 1.089 -0.597", "H -0.249 2.584 0.754", "H 0.794 0.807 3.765", "H -0.311 -0.755 2.300", "H -1.660 -1.917 -1.824", "H -2.305 -0.193 1.181", "H -2.029 -0.423 -0.352", "H -0.715 -0.137 -2.508", "H 0.283 1.049 -2.759", "H 1.770 -1.411 -0.738", "H 0.250 -1.775 -0.906"], "saddle 1": ["Si 0.323 1.085 -2.457", "Si 1.558 0.846 -0.487", "H 0.869 1.169 0.787", "O 0.599 -1.822 2.072", "O -2.340 -0.072 0.223", "O 0.038 -0.933 -0.288", "O -1.620 -0.322 2.922", "H -1.091 1.446 -2.162", "H 0.306 -0.171 -3.258", "H 0.849 2.155 -3.358", "H 2.536 -0.272 -0.430", "H 2.527 2.024 -0.564", "H 0.424 -1.505 1.114", "H -1.415 -0.416 -0.050", "H -2.395 0.821 -0.147", "H -0.805 -0.846 2.747", "H 0.141 -1.592 -0.990", "H -1.963 -0.147 2.015", "H 1.459 -1.446 2.311"], "intermediate 1": ["Si 0.266 1.207 -2.585", "Si 1.405 0.701 -0.587", "H 0.907 1.230 0.723", "O 0.666 -1.743 2.294", "O -2.238 -0.185 0.180", "O 0.327 -0.832 -0.191", "O -1.925 -0.825 2.905", "H -0.449 2.513 -2.442", "H -0.752 0.237 -3.092", "H 1.241 1.407 -3.699", "H 2.616 -0.181 -0.651", "H 2.272 2.000 -0.849", "H 0.590 -1.415 1.349", "H -1.282 -0.420 -0.008", "H -2.300 0.767 0.012", "H -1.004 -1.156 2.816", "H 0.426 -1.540 -0.847", "H -2.144 -0.548 1.987", "H 1.380 -1.218 2.684"], "saddle 2": ["Si -2.016 -0.630 -0.451", "Si -1.309 1.326 -1.516", "H 0.374 0.650 -0.029", "O -1.013 2.656 -0.530", "O 2.372 -1.944 1.616", "O 0.667 0.174 2.378", "O 1.988 -0.942 -0.991", "H -1.056 -1.746 -0.660", "H -2.166 -0.402 1.012", "H -3.348 -1.119 -0.932", "H -2.448 1.883 -2.319", "H -0.243 1.044 -2.514", "H -0.304 2.395 0.089", "H 2.344 -1.693 0.666", "H 1.785 -1.271 2.025", "H -0.208 -0.104 2.691", "H 0.522 0.394 1.400", "H 2.732 -0.407 -1.308", "H 1.328 -0.265 -0.626"], "intermediate 2": ["Si -1.996 0.363 0.805", "Si -0.827 1.498 -0.897", "H 2.094 -0.148 -0.292", "O -0.496 -2.196 -1.776", "O 0.294 0.534 -1.637", "O 1.950 1.251 1.801", "O 1.101 -2.293 0.556", "H -2.882 -0.691 0.241", "H -2.849 1.318 1.567", "H -1.062 -0.287 1.763", "H -1.787 1.946 -1.941", "H -0.190 2.714 -0.315", "H -0.302 -1.245 -1.911", "H 1.113 0.236 -1.039", "H -0.005 -2.386 -0.947", "H 1.756 2.148 1.489", "H 2.013 0.707 0.963", "H 0.556 -2.040 1.318", "H 1.519 -1.430 0.254"], "saddle 3": ["Si -2.008 0.363 0.797", "Si -0.819 1.481 -0.904", "H 2.073 -0.116 -0.388", "O -0.496 -2.172 -1.770", "O 0.287 0.509 -1.633", "O 1.983 1.230 1.781", "O 1.115 -2.276 0.581", "H -2.906 -0.687 0.242", "H -2.855 1.320 1.565", "H -1.084 -0.298 1.758", "H -1.788 1.969 -1.926", "H -0.175 2.686 -0.301", "H -0.285 -1.216 -1.869", "H 1.189 0.205 -1.004", "H -0.016 -2.398 -0.945", "H 1.681 2.110 1.512", "H 2.027 0.717 0.930", "H 0.564 -2.000 1.330", "H 1.512 -1.427 0.245"], "the products' complex": ["Si 0.696 -2.101 1.420", "Si -0.384 -0.001 1.414", "H 3.096 0.769 -0.486", "O -0.734 0.518 -0.075", "O 0.207 -0.894 -2.106", "O 0.159 2.875 -0.884", "O -3.250 0.822 -0.831", "H 0.969 -2.562 2.813", "H 2.003 -2.071 0.705", "H -0.134 -3.155 0.768", "H -1.604 -0.149 2.273", "H 0.507 0.944 2.162", "H 2.354 0.770 -0.657", "H -0.139 -0.354 -1.335", "H 1.168 -0.788 -2.063", "H -0.165 1.981 -0.564", "H 1.120 2.775 -0.948", "H -2.301 0.682 -0.537", "H -3.567 -0.061 -1.071"], "saddle 4": ["Si 0.336 0.548 -1.851", "Si 0.166 1.539 0.263", "H 2.107 0.580 0.169", "O -2.715 -0.476 0.271", "O 1.903 -1.531 1.011", "O -0.631 -2.237 0.854", "O -1.438 2.140 0.390", "H -0.859 0.830 -2.704", "H 1.520 1.082 -2.579", "H 0.472 -0.929 -1.772", "H 0.142 0.677 1.459", "H 1.062 2.716 0.414", "H -1.946 -1.047 0.506", "H 2.459 -2.066 0.425", "H 2.034 -0.314 0.522", "H 0.346 -1.969 0.906", "H -0.808 -2.704 1.683", "H -2.396 0.444 0.355", "H -1.753 2.716 -0.323"]}, "run_times": ["search by a learned potential (OrbMol-v2) plus a model of solvation, 2 runs (11 to 19 atoms): 298 to 1,204 s each on 16 vCPUs (AMD EPYC).", "convergence of saddles, with the descents to their ends, by B3LYP-D4 in C-PCM water, in PySCF, 4 runs (19 atoms): 428 to 1,678 s each on 4 vCPUs (Intel Xeon).", "relaxation of the lowest candidates by B3LYP-D4 in C-PCM water, in PySCF, 9 runs (2 to 19 atoms): 12 to 459 s each on 4 vCPUs (AMD EPYC, Intel Xeon).", "vibrations by B3LYP-D4 in C-PCM water, in PySCF, 8 runs (19 atoms): 163 to 261 s each on 16 vCPUs (AMD EPYC, Intel Xeon).", "search by a learned potential (OrbMol-v2) plus a model of solvation, 4 runs (2 to 9 atoms): 10 to 26 s each on 4 vCPUs (AMD EPYC).", "vibrations by B3LYP-D4 in C-PCM water, in PySCF, 5 runs (2 to 11 atoms): 4 to 101 s each on 4 vCPUs (AMD EPYC).", "def2-TZVPD single points in PySCF, in four functionals in SMD water, and in ωB97M-V also in C-PCM and a vacuum, 13 runs (2 to 19 atoms): 5 to 296 s each on 4 vCPUs (AMD EPYC, Intel Xeon)."]}